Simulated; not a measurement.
{"formula": "MnAl2TiO6", "space_group": "R3", "property": "electric field gradients and quadrupole couplings", "method": {"name": "r²SCAN+U (U = 1.7 eV on Mn and 1.4 eV on Ti)", "program": "dft", "known_error": "In our tests on 74 crystals, none a known magnet or with a U, 83 quadrupole couplings lay typically 10% from the measured ones, but small ones can be far off, and in four salts with nearly degenerate d orbitals Fe's Mössbauer splittings were mostly 1.6 to 3 times too large."}, "notes": ["The gradients are for atoms at rest. Vzz is the tensor's principal value of largest size. A coupling is the size of eQVzz/h, for the isotope's tabulated quadrupole moment Q (Stone, IAEA, INDC(NDS)-0833, 2021). A site's number counts its element's sites in the structure's order.", "The gradients are those of the magnetic state, whose order, uneven filling of the orbitals or slight distortion can give a site a gradient or an asymmetry that the structure's symmetry forbids. Where it makes a site's atoms differ, the largest is given. An NQR line leaves out the hyperfine field of that order, which would split it.", "The remaining notes are on the crystal's structure and ground state.", "In our tests on oxides of divalent Mn or Ni, the gap in r²SCAN with a U was mostly too narrow, by up to 1.8 eV.", "r²SCAN+U can choose the wrong magnetic order, or give one to a crystal that really has none."], "structure": {"cell": {"a": 4.983, "c": 13.307}, "sites": [["Mn", "3a", 0, 0, 0], ["Al", "3a", 0, 0, 0.2199], ["Al", "3a", 0, 0, 0.7206], ["Ti", "3a", 0, 0, 0.514], ["O", "9b", 0.0294, 0.3421, 0.7936], ["O", "9b", 0.0717, 0.718, 0.2882]], "relaxed_in": "r²SCAN+U (U = 1.7 eV on Mn and 1.4 eV on Ti)", "starting_structure": "a calculated one from the Alexandria database"}, "values": {"sites": {"Mn": {"Vzz_1e21_V_per_m2": 5.23, "asymmetry": 0.0, "isotope": "55Mn", "quadrupole_coupling_size_MHz": 41.7, "highest_NQR_line_MHz": 12.5}, "Al1": {"Vzz_1e21_V_per_m2": 0.55, "asymmetry": 0.0, "Vzz_axis": "along c", "isotope": "27Al", "quadrupole_coupling_size_MHz": 1.94, "highest_NQR_line_MHz": 0.583}, "Al2": {"Vzz_1e21_V_per_m2": -0.116, "asymmetry": 0.0, "Vzz_axis": "along c", "isotope": "27Al", "quadrupole_coupling_size_MHz": 0.412, "highest_NQR_line_MHz": 0.124}, "Ti": {"Vzz_1e21_V_per_m2": 3.69, "asymmetry": 0.0, "isotope": "49Ti", "quadrupole_coupling_size_MHz": 22.0, "highest_NQR_line_MHz": 4.72}, "O1": {"Vzz_1e21_V_per_m2": -3.12, "asymmetry": 0.79, "isotope": "17O", "quadrupole_coupling_size_MHz": 1.93, "highest_NQR_line_MHz": 0.529}, "O2": {"Vzz_1e21_V_per_m2": -3.36, "asymmetry": 0.28, "isotope": "17O", "quadrupole_coupling_size_MHz": 2.08, "highest_NQR_line_MHz": 0.614}}}, "ground_state": {"method": "r²SCAN+U", "program": "dft", "energy_above_hull_meV_per_atom": 60, "magnetic_order": "antiferromagnetic"}, "notes_on_the_results": {"notes": ["By Löwdin's projections, Al1's p orbital along the axis of Vzz holds 0.45 electrons, and the two across it 0.45 each on average; Al2's p orbital along the axis of Vzz holds 0.45 electrons, and the two across it 0.45 each on average. These counts move charge from anions to cations, so they compare only between sites with like neighbours, and to about 0.03 electron. In our tests an imbalance of under 0.2 electron followed the gradient poorly."]}, "run_times": {"this_property": ["r²SCAN+U single point with electric field gradients (20 atoms, 256 k-points, spin-polarised): 18 s on 16 vCPUs (AMD EPYC).", "r²SCAN+U single point (20 atoms, 256 k-points, spin-polarised): 22 s on 16 vCPUs (AMD EPYC).", "Together these used 11 vCPU-minutes."]}}